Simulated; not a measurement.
{"formula": "Cs2BaNpF8", "space_group": "I-4m2", "property": "effective masses", "method": {"name": "r²SCAN without spin–orbit coupling or phonons, as the bare bands' conductivity masses, averaged over each edge's carriers at 300 K", "program": "The DFT code and BoltzTraP2 26.3.1"}, "notes": ["A carrier's mass is the harmonic mean over directions.", "The distance to the next band is the least at one k-point, among the states within 0.1 eV of the edge.", "A density-of-states mass is that of one band with both spins which would hold as many carriers.", "The moments are held in their order, which a real crystal may have lost at 300 K. Another order, even of nearly the same energy, can halve or double a heavy mass.", "Values are capped at 50 mₑ. A heavier mass is only rough, and the interpolation's noise can make it far too light.", "In reality an actinide's 5f bands are much changed by spin–orbit coupling and by correlation, which are left out, so the figures for any edge that is made of them are only a rough guide.", "Coordinates of k are in the reciprocal axes of the conventional cell.", "The remaining notes are on the crystal's structure and ground state.", "A partly filled 5f shell has several states in r²SCAN, and a calculation can end in one that is up to 0.1 eV per atom above the lowest, with another gap and another ranking of the magnetic orders.", "The ground state's moments on neptunium are the spins alone, without the orbital moments that spin–orbit coupling brings. The real moments on neptunium, and their order, may be quite different, or they may vanish.", "r²SCAN puts the filled 5f levels of neptunium too high and the empty ones too low, so the real gap may be much wider than r²SCAN's, as it was by 1.5 to 2 eV in our tests of three dioxides.", "With spin–orbit coupling a gap in r²SCAN is usually too narrow, so it needn't be nearer the real one than the gap without.", "r²SCAN can choose the wrong magnetic order, or give one to a crystal that really has none."], "caution": "Some of these results are doubtful; see the notes after them.", "structure": {"cell": {"a": 6.468, "c": 11.635}, "sites": [["Cs", "2a", 0, 0, 0], ["Cs", "2c", 0, 0.5, 0.25], ["Ba", "2b", 0, 0, 0.5], ["Np", "2d", 0, 0.5, 0.75], ["F", "16j", 0.1935, 0.2839, 0.6364]], "relaxed_in": "r²SCAN", "starting_structure": "a calculated one from the Alexandria database"}, "values": {"electron_mass_mₑ": "over 50", "electron_masses_by_direction_mₑ": {"in the ab plane": "over 50", "along c": "over 50"}, "electron_density_of_states_mass_mₑ": 37, "effective_density_of_conduction_states_at_300_K_per_cm3": 5.6e+21, "conduction_bottom_at": "zone-boundary point k = (0, 0, 1)", "distance_to_the_next_conduction_band_of_its_spin_eV": 0.0, "distance_to_the_conduction_bottom_of_the_other_spin_eV": 0.99, "hole_mass_mₑ": "over 50", "hole_masses_by_direction_mₑ": {"in the ab plane": "over 50", "along c": "over 50"}, "hole_density_of_states_mass_mₑ": 36, "effective_density_of_valence_states_at_300_K_per_cm3": 5.4e+21, "valence_top_at": "Γ", "distance_to_the_next_valence_band_of_its_spin_eV": 0.0, "distance_to_the_valence_top_of_the_other_spin_eV": 2.48}, "ground_state": {"method": "r²SCAN", "program": "dft", "energy_above_hull_meV_per_atom": 27, "magnetic_order": "ferromagnetic", "kind_of_order_is_decided_in_this_method": false}, "notes_on_the_results": {"notes": ["Electrons, whose edge lies at the zone-boundary point k = (0, 0, 1): 500 mₑ in the ab plane and 700 along c, with a harmonic mean of 560. Their density-of-states mass, that of one band with both spins which would hold as many carriers as all their valleys do, is 36.9 mₑ. At the edge's own wavevector, the next band of its spin lies 0.03 eV higher. Among the states within 0.1 eV of the edge, that vertical distance falls to zero. The other spin's edge lies about 0.99 eV higher.", "The valence band comes within 0.02 eV of its top at the zone-boundary point k = (0, 0, 1) too.", "Holes, whose edge lies at Γ: 220 mₑ in the ab plane and 320 along c, with a harmonic mean of 250. Their band comes within 0.02 eV of that edge at the zone-boundary point k = (0, 0, 1), where the gap counts as direct. Their density-of-states mass, that of one band with both spins which would hold as many carriers as all their valleys do, is 35.9 mₑ. Two bands of one spin meet at the edge, to within 5 meV. The other spin's edge lies about 2.48 eV lower.", "The gap of these bands, 1.79 eV, is well under HSE06's, 4.15, so their edges may be other states than the real ones, or have other shapes.", "The remaining notes are on the crystal's structure and ground state.", "The magnetic order is undecided, since the lowest states are too close to rank with confidence."], "on_the_method": {"known_error": "We have no test on magnets or on bands as narrow as its electrons' and holes', whose masses depend strongly on the functional, and whose real carriers often hop as small polarons."}}, "run_times": {"this_property": ["r²SCAN single point with band energies, 4 runs (12 atoms, 200 k-points, spin-polarised): from 32 s (bands at 30 k-points) to 2.1 min (bands at 320 k-points) on 16 vCPUs (Intel Xeon), summing to 4.5 min.", "r²SCAN single point with band energies (12 atoms, 200 k-points, bands at 1 k-point, spin-polarised): 86 s on 4 vCPUs (Intel Xeon).", "BoltzTraP2, band interpolation and Boltzmann transport (12 atoms, 6 bands, 30 irreducible k-points): 4 s on 4 vCPUs (Intel Xeon).", "Together these used 78 vCPU-minutes."]}}